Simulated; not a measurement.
{"series": "Scattering at Ni2Al3(11-20), with adsorbed oxygen", "what_changes": "its amount", "about": "These values are gathered from the members' own records, and the series may have further members that aren't given here. A pair of members is compared in the methods that have both. The methods disagree on it if two put it in opposite orders, each by more than any stated margin, and it's otherwise too close to tell if one is within that margin. Signs are counted likewise. A percentage is null where the mean size is within the margin. Agreement between methods doesn't show that they're right.", "quantities": [{"quantity": "drift_lost", "methods_and_checks": ["Plane-wave PAW DFT in the DFT code gave the probabilities with which the face reflects each Bloch state at the Fermi level of a half-infinite crystal into each other one. Boltzmann's equation then gave what that costs a current along the face, with the crystal's own band velocities and one mean free path for all states. Nothing is fitted. Structures were relaxed in r²SCAN (with rVV10 under a sheet), in cells about 1 nm wide, but for steps and ordered layers. A learned potential first relaxed any defects and roughness, and annealed or melted any cover that was laid at random, which may have ordered. All methods share those structures. Faces and their endings were chosen by their geometry, and not by their energies. drift_lost is 0 for a face that keeps every electron's velocity along it, and 1 for a diffuse one, and it passes 1 where electrons are turned back. One minus it is the specularity that gives a thick film the same resistivity under Fuchs' boundary condition on this crystal's own Fermi surface. That isn't the one that the free-electron formula would fit, nor the share that keeps its wavevector. The added resistivity times the thickness is for one such face on a film that is much thicker than the mean free path, and doesn't depend on that path. Both are means over the current's directions in the face, unless one is named. A point defect's cross-section is the rise in drift_lost over the flat bare face's, times the area for each defect. The atoms are frozen. Left out are roughness on scales beyond the cell, any conduction by surface states or by a covering layer itself, collisions while an electron lingers at the face, and a thin film's own quantised bands. This method missed its lab check. The main method differed from 14 measured rises in resistivity of thin single-crystal films, of 6 elemental metals, by a factor of 1.8 on average (all too low), with a guessed roughness or cover and the other face diffuse. In the one magnet it was over fourfold too low. It differed from 12 measured effects of covering or roughening a face by a factor of 2.0 on average, and on differences between one metal's covers did hardly better than predicting none. Nearly all of those measurements are from one laboratory. No compound has a firm check. Earlier calculations of scattering at faces missed too. For adsorbates in eight small cells, a cutoff of 570 eV, a thicker slab and a denser self-consistent mesh each moved drift_lost by at most 1.5%, four times the summed k-points by at most 3% (but one bare face's by 7%), and a deeper and finer relaxation by at most 6%. Cells 1.5 times as wide moved it by at most 3% for four rough faces and by +13% for an oxidised one, and raised four lone adsorbates' cross-sections by 0 to 23%. A smearing of 0.2 eV can itself change a face's reflections. Quantum wave packets, in tight-binding models fitted to DFT, were run on wide unrelaxed films 4 to 10 nm thick, with a lifetime of 15 fs. Their rise over the bulk's resistivity was the following multiple of this model's for the same finite film: 1.07 to 1.4 for rough Cu(111) and Cu(100), 1.4 to 1.6 for rough Rh(111), 1.6 to 2.4 for rough Mo(100), 0.8 to 0.9 for flat Cu(111), 1.2 to 1.3 for flat Rh(111), and 1.6 to 1.9 for flat Mo(100). On flat Cu(100) they gave a rise of 2 to 4%, where this model gives under 0.5%."], "members": [{"member": "flat and bare", "r²SCAN": 0.084, "PBEsol": 0.11, "LAK": 0.069}, {"member": "one adsorbed O in the cell", "note": "It has one in each 135 Å².", "r²SCAN": 0.389, "PBEsol": 0.387, "LAK": 0.382}, {"member": "about 8 O atoms on each nm², laid at random and annealed", "r²SCAN": 0.816, "PBEsol": 0.81, "LAK": 0.818}, {"member": "about 16 O atoms on each nm², laid at random and annealed"}]}]}